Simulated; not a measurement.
{"formula": "ThCr2Ge2", "space_group": "I4/mmm", "property": "surface energy and work function", "of": {"face": "(1 0 3)", "termination": "Cr, with Ge at 0.27 Å beneath it as cut"}, "method": {"name": "r²SCAN on a slab", "program": "dft", "known_error": "In our r²SCAN tests on four faces of Fe and Ni, work functions were 0.25 to 1.0 eV too low, and Fe's mean surface energy matched measurement; other magnets' are untested."}, "notes": ["The slab was started in the crystal's magnetic order, and no other was tried at the face.", "The surface stress is rough: in our test on one face of a metal, it went from 0.8 to 1.9 N/m with the mesh and the thickness.", "The moments are sizes, for each element's outermost atoms, however deep those lie. Each is within a sphere whose radius is about 0.4 of its atom's shortest bond, so a change in that bond at the face changes the value by that alone.", "The slab is bare and stoichiometric. A learned potential (PET-OMat) chose its cut and starting positions, from which r²SCAN relaxed it. A reconstruction may have been missed, and no other thickness was tried.", "The values leave out spin–orbit coupling.", "The remaining notes are on the crystal's structure and ground state.", "r²SCAN can give a metal moments that are too large, or that the real one lacks, and can choose the wrong order.", "r²SCAN's large moments on Cr made several metals' volumes over 5% too large in our tests."], "structure": {"cell": {"a": 4.197, "c": 10.775}, "sites": [["Th", "2a", 0, 0, 0], ["Cr", "4d", 0, 0.5, 0.25], ["Ge", "4e", 0, 0, 0.3835]], "relaxed_in": "r²SCAN", "starting_structure": "a calculated one from the Materials Project", "slab": {"atoms": 20, "thickness_A": 10.9, "surface_cell": {"a": 4.2, "b": 8.55, "gamma": 104.2}}}, "values": {"surface_energy_J_per_m2": 1.31, "work_function_eV": 3.93, "tensile_surface_stress_averaged_over_directions_N_per_m": 1.1, "outer_atoms_move_out_from_slab_middle_A": {"Cr": -0.26}, "moment_within_spheres_of_topmost_atoms_μB": {"Cr": 3.48}, "their_moment_within_spheres_in_the_crystal_μB": {"Cr": 3.17}}, "ground_state": {"method": "r²SCAN", "program": "dft", "energy_above_hull_meV_per_atom": 0, "magnetic_order": "antiferromagnetic"}, "notes_on_the_results": {"notes": ["The cut breaks 17.3 Th–Cr (3.41 Å), 11.5 Th–Ge (3.22 Å), 5.8 Cr–Cr (2.97 Å), 5.8 Cr–Ge (2.54 Å) and 2.9 Ge–Ge (2.51 Å) bonds per nm², for the two new faces together."]}, "run_times": {"this_property": ["The learned potential PET-OMat, first guess at the structure, which DFT may not use (5 atoms): 8 s on 4 vCPUs (Intel Xeon).", "The learned potential PET-OMat, screening and relaxations of candidate slabs, 3 runs (at most 96 atoms): from 24 s (1 face) to 2.7 min (13 faces) on 16 vCPUs, summing to 3.8 min.", "r²SCAN relaxation in a fixed cell, 5 runs (spin-polarised, cell with vacuum): from 15 s (10 atoms, 81 k-points, 4 steps) to 4.2 min (20 atoms, 45 k-points, 7 steps) on 16 vCPUs, summing to 11 min.", "r²SCAN single point, 10 runs (spin-polarised): from 16 s (5 atoms, 13×13×13 k-mesh) to 6.2 min (30 atoms, 65 k-points, cell with vacuum) on 16 vCPUs, summing to 19 min.", "Together these used 9.0 vCPU-hours.", "These runs were for 5 cuts of its faces together."]}}